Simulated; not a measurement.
{"material": "amorphous SiO₂/largely crystalline HfO₂ with an oxide layer of 50% Ca and 50% Na", "family": "dipole layers between amorphous silica and largely crystalline hafnia", "design": {"dopant": "Na", "codopant": "Ca", "share": 50}, "added_cations_1e14_per_cm2": {"Ca": 3.63, "Na": 3.63}, "method": "Learned potentials made this structure. NEP89 quenched the two films, and PET-MAD relaxed them, and then, with every mass set to 25 u, melted the middle of the stack at 5000 K, held it at 3200 K for 4.5 ps, cooled it to 1400 K in 9 ps and then to 100 K, and relaxed it. r²SCAN at 500 eV (PAW, Γ point, dipole correction) then relaxed it for up to 12 steps, towards 0.12 eV/Å. Atoms tagged 0 stayed where the potentials put them, and those tagged 2 moved as one body. The undoped stacks' and crystalline oxides' values were calculated beforehand in the DFT code, with the same PAW files. A threshold shift is the vacuum step of a blank, which is the same stack with a layer of HfO₂, less this stack's.", "check_against_measurements": "This method missed its check: for six elements, differences between mean shifts were 0.32 V off, where 0.25 was allowed and predicting no change gives 0.44. That supports a large change's direction, and not its size. The other quantities are unchecked. No measured shift was compared for Ca. No measured shift was compared for Na.", "limits": "There is no silicon channel, gate metal or fixed charge, and the layer was put at the interface by hand. The potentials have no explicit long-range electrostatics. PET-MAD's energies favour large dipoles more than r²SCAN's do, so it probably exaggerates differences between layers. The slab's free faces can set its gap. The melt's height is fixed by an assumed volume for each oxide, which the added thickness mostly repeats.", "note": "This is one small glass. Its step scatters from glass to glass by 0.6 to 1.2 V, depending on the layer, so only the mean of many is a prediction. A state's shares are as the DFT code divides it among the atoms, and another division would give other shares.", "zero_of_the_shifts": "The blank only adds HfO₂ to HfO₂, which should shift nothing, yet its vacuum step lies 0.26 ± 0.05 V from that of the stack with no layer, for an unknown cause. So the zero of these shifts is unsure by about that much, and those from the blank were mostly more negative than the measured ones.", "threshold_shift_of_all_cells_V": {"mean": -1.185, "standard_error": 0.087, "cells": 128, "mean_from_the_stack_with_no_layer": -0.92}, "r2SCAN": {"vacuum_step_hafnia_less_silica_eV": -1.451, "slab_gap_eV": 4.053, "highest_filled_state_shares": {"Si": 0.05, "O": 0.93, "Hf": 0.0, "Ca": 0.0, "Na": 0.02}, "lowest_empty_state_shares": {"Si": 0.0, "O": 0.44, "Hf": 0.55, "Ca": 0.0, "Na": 0.01}, "threshold_shift_V": -0.691, "largest_force_left_eV_per_angstrom": 0.112, "dopants": {"Ca": {"effective_coordination_number": 4.47, "oxygen_bond_angstrom": 2.32, "share_of_its_oxygens_on_Si": 0.4, "share_of_its_oxygens_on_Hf": 0.7}, "Na": {"effective_coordination_number": 4.05, "oxygen_bond_angstrom": 2.384, "share_of_its_oxygens_on_Si": 0.72, "share_of_its_oxygens_on_Hf": 0.44}}, "Si_O_Si_bridges": 42, "oxygens_on_one_Si": 12, "O_O_bonds": 0}, "structure_from_the_learned_potentials": {"cell_angstrom": [10.5, 10.5, 28.0], "elements": "Si Si O O O Si O Si Si O O Si O O Si O O O O O O Si O O Si Si Si Si O O O Si O O O O Si O Si O O O O O Si O O O Si O O Si O Si O O Si O O O Si O Si O O O O O Si O Si O Hf O Hf O O O O O O O O O Hf Hf Hf Hf O O O O O O O Hf Hf Hf O O O O O Hf Hf O O O O Hf O Hf O O O Hf O Hf Hf O Hf O O Hf O O O O Hf Hf Hf O Hf O O O O O Hf O Hf O O O Ca O Ca Na O O Na O O O Ca Na Ca Na", "tags": "11010011101110000100101101000010011000100000001101111100010111110011101111111111112121212122211211222122222122221212212212121221212111212111122211111111111111", "positions_angstrom": [[0.178, 1.806, 13.657], [5.743, 7.542, 9.355], [6.332, 1.3, 5.023], [3.432, 3.998, 12.193], [5.314, 8.679, 8.23], [4.929, 1.329, 5.877], [5.449, 2.932, 13.453], [7.597, 3.714, 10.411], [1.986, 9.624, 13.343], [9.841, 3.925, 6.75], [5.98, 3.87, 10.909], [8.915, 1.1, 11.185], [10.237, 0.996, 10.256], [1.359, 10.039, 5.27], [8.41, 9.022, 7.217], [3.289, 8.158, 5.45], [5.456, 6.79, 6.246], [8.574, 4.616, 11.262], [3.045, 9.826, 7.463], [9.927, 9.384, 6.788], [4.48, 6.648, 9.861], [8.284, 3.799, 7.212], [2.293, 1.213, 10.157], [5.53, 0.361, 14.301], [10.483, 0.13, 5.915], [5.344, 6.142, 14.391], [7.74, 1.018, 5.797], [6.879, 6.454, 6.941], [4.402, 2.863, 5.957], [0.426, 1.409, 6.785], [2.654, 9.544, 11.826], [3.821, 6.833, 6.229], [3.861, 0.31, 5.186], [4.085, 1.133, 12.179], [3.354, 1.886, 14.722], [8.003, 7.577, 6.612], [0.567, 2.962, 7.176], [3.082, 6.84, 7.707], [0.934, 2.066, 10.086], [7.867, 2.301, 6.784], [8.279, 9.181, 8.809], [9.19, 0.723, 5.044], [6.716, 6.516, 8.56], [3.444, 5.372, 5.602], [4.472, 10.071, 8.236], [1.948, 3.514, 6.602], [3.043, 9.673, 14.589], [4.327, 10.325, 9.842], [2.856, 9.693, 5.832], [1.025, 3.202, 11.2], [7.802, 2.094, 10.605], [3.356, 5.792, 8.924], [6.604, 8.22, 10.566], [4.573, 1.519, 13.704], [8.104, 3.951, 8.804], [0.556, 2.949, 8.794], [3.469, 4.04, 6.552], [1.059, 8.326, 13.567], [7.447, 10.14, 6.579], [9.228, 7.652, 10.91], [5.091, 4.087, 12.274], [9.447, 1.689, 12.602], [1.77, 4.053, 12.362], [5.58, 5.523, 12.876], [3.98, 4.497, 8.057], [5.157, 0.792, 7.41], [2.106, 5.542, 9.82], [1.171, 0.529, 13.4], [3.333, 0.32, 11.01], [7.414, 4.981, 6.516], [8.201, 8.711, 10.371], [5.833, 7.773, 14.423], [7.73, 1.945, 18.623], [7.594, 1.552, 16.63], [7.576, 8.896, 18.549], [5.395, 5.456, 18.952], [6.776, 0.162, 18.842], [8.728, 9.253, 14.647], [9.432, 8.373, 19.386], [6.606, 5.638, 15.341], [5.872, 2.743, 19.356], [4.077, 0.206, 16.899], [2.402, 9.575, 22.968], [6.707, 9.137, 16.595], [2.4, 2.891, 21.443], [4.878, 9.316, 15.681], [5.899, 8.14, 21.448], [7.294, 5.411, 19.027], [4.15, 6.736, 20.962], [5.794, 8.17, 19.322], [9.401, 9.571, 22.973], [7.65, 9.258, 21.156], [2.399, 1.515, 22.915], [4.484, 3.324, 16.869], [8.258, 10.113, 11.284], [4.152, 0.225, 22.54], [0.529, 8.988, 18.199], [0.738, 1.821, 18.725], [2.4, 6.765, 22.918], [0.65, 9.258, 21.153], [0.653, 6.737, 20.962], [9.14, 8.746, 16.98], [0.65, 4.008, 21.15], [5.9, 2.892, 21.443], [7.651, 0.224, 22.541], [2.398, 4.323, 22.969], [7.649, 6.738, 20.962], [1.803, 0.135, 18.369], [4.149, 1.487, 20.959], [7.651, 5.475, 22.542], [0.653, 1.486, 20.957], [9.4, 2.89, 21.442], [9.505, 2.823, 19.34], [5.902, 4.319, 22.972], [0.887, 7.452, 16.976], [4.15, 5.475, 22.544], [7.652, 1.486, 20.958], [0.026, 8.117, 15.288], [0.651, 5.474, 22.541], [9.401, 6.762, 22.916], [8.996, 0.233, 16.07], [4.151, 4.009, 21.155], [2.447, 2.829, 19.358], [9.4, 8.14, 21.447], [9.972, 1.664, 15.08], [4.154, 9.261, 21.152], [9.4, 1.51, 22.911], [4.203, 7.913, 16.91], [2.402, 8.141, 21.446], [2.333, 0.732, 16.151], [0.651, 0.225, 22.539], [7.643, 3.945, 17.855], [3.971, 7.062, 18.628], [1.472, 2.375, 16.914], [5.9, 9.569, 22.977], [0.665, 9.974, 16.119], [9.401, 4.321, 22.97], [2.341, 8.104, 19.278], [7.606, 7.436, 15.74], [7.634, 6.821, 17.73], [4.144, 3.796, 18.672], [5.902, 1.509, 22.91], [7.651, 4.009, 21.153], [5.898, 6.76, 22.918], [2.724, 4.078, 15.642], [3.906, 5.738, 14.867], [4.481, 0.096, 19.108], [6.933, 9.516, 13.04], [9.234, 6.663, 14.841], [1.159, 3.146, 13.668], [0.919, 5.811, 18.909], [9.611, 0.532, 18.117], [2.968, 5.381, 18.19], [1.169, 5.496, 12.564], [9.508, 6.145, 12.52], [10.409, 5.159, 9.707], [6.471, 3.388, 15.854], [2.414, 7.044, 11.511]]}, "structure_after_r2SCAN": {"cell_angstrom": [10.5, 10.5, 28.0], "elements": "Si Si O O O Si O Si Si O O Si O O Si O O O O O O Si O O Si Si Si Si O O O Si O O O O Si O Si O O O O O Si O O O Si O O Si O Si O O Si O O O Si O Si O O O O O Si O Si O Hf O Hf O O O O O O O O O Hf Hf Hf Hf O O O O O O O Hf Hf Hf O O O O O Hf Hf O O O O Hf O Hf O O O Hf O Hf Hf O Hf O O Hf O O O O Hf Hf Hf O Hf O O O O O Hf O Hf O O O Ca O Ca Na O O Na O O O Ca Na Ca Na", "tags": "11010011101110000100101101000010011000100000001101111100010111110011101111111111112121212122211211222122222122221212212212121221212111212111122211111111111111", "positions_angstrom": [[0.189, 1.86, 13.565], [5.735, 7.54, 9.352], [6.332, 1.3, 5.023], [3.401, 4.077, 12.132], [5.314, 8.679, 8.23], [4.929, 1.329, 5.877], [5.436, 3.042, 13.37], [7.557, 3.702, 10.383], [1.999, 9.686, 13.248], [9.841, 3.925, 6.75], [5.938, 3.901, 10.822], [8.89, 1.11, 11.144], [10.212, 0.992, 10.218], [1.359, 10.039, 5.27], [8.41, 9.022, 7.217], [3.289, 8.158, 5.45], [5.456, 6.79, 6.246], [8.528, 4.571, 11.272], [3.045, 9.826, 7.463], [9.927, 9.384, 6.788], [4.47, 6.647, 9.855], [8.284, 3.799, 7.212], [2.283, 1.197, 10.07], [5.544, 0.464, 14.18], [10.483, 0.13, 5.915], [5.314, 6.251, 14.244], [7.74, 1.018, 5.797], [6.879, 6.454, 6.941], [4.402, 2.863, 5.957], [0.426, 1.409, 6.785], [2.706, 9.586, 11.76], [3.821, 6.833, 6.229], [3.861, 0.31, 5.186], [4.075, 1.247, 12.089], [3.35, 1.961, 14.616], [8.003, 7.577, 6.612], [0.567, 2.962, 7.176], [3.082, 6.84, 7.707], [0.923, 2.044, 10.061], [7.867, 2.301, 6.784], [8.279, 9.181, 8.809], [9.19, 0.723, 5.044], [6.716, 6.516, 8.56], [3.444, 5.372, 5.602], [4.472, 10.071, 8.236], [1.948, 3.514, 6.602], [3.051, 9.743, 14.492], [4.374, 10.366, 9.826], [2.856, 9.693, 5.832], [1.029, 3.168, 11.181], [7.751, 2.08, 10.567], [3.352, 5.789, 8.919], [6.594, 8.222, 10.563], [4.574, 1.622, 13.607], [8.104, 3.951, 8.804], [0.556, 2.949, 8.794], [3.469, 4.04, 6.552], [1.074, 8.39, 13.45], [7.447, 10.14, 6.579], [9.218, 7.646, 10.88], [5.058, 4.172, 12.179], [9.427, 1.737, 12.545], [1.742, 4.102, 12.292], [5.545, 5.625, 12.733], [3.98, 4.497, 8.057], [5.157, 0.792, 7.41], [2.091, 5.525, 9.796], [1.196, 0.6, 13.268], [3.352, 0.375, 10.95], [7.414, 4.981, 6.516], [8.188, 8.711, 10.362], [5.811, 7.874, 14.282], [7.759, 2.002, 18.456], [7.613, 1.617, 16.475], [7.597, 8.959, 18.406], [5.44, 5.516, 18.831], [6.796, 0.227, 18.689], [8.723, 9.259, 14.519], [9.459, 8.418, 19.237], [6.582, 5.73, 15.171], [5.91, 2.813, 19.198], [4.081, 0.289, 16.766], [2.435, 9.636, 22.81], [6.757, 9.245, 16.446], [2.433, 2.951, 21.285], [4.908, 9.423, 15.56], [5.932, 8.2, 21.29], [7.338, 5.472, 18.878], [4.183, 6.797, 20.804], [5.819, 8.242, 19.174], [9.434, 9.632, 22.815], [7.682, 9.319, 20.998], [2.432, 1.575, 22.757], [4.548, 3.414, 16.71], [8.255, 10.117, 11.264], [4.185, 0.286, 22.382], [0.558, 9.032, 18.061], [0.762, 1.896, 18.575], [2.433, 6.826, 22.76], [0.683, 9.319, 20.995], [0.686, 6.798, 20.804], [9.171, 8.776, 16.845], [0.683, 4.069, 20.992], [5.933, 2.952, 21.285], [7.684, 0.285, 22.383], [2.431, 4.384, 22.811], [7.681, 6.799, 20.804], [1.806, 0.204, 18.214], [4.182, 1.548, 20.801], [7.684, 5.535, 22.384], [0.686, 1.547, 20.799], [9.433, 2.951, 21.284], [9.533, 2.9, 19.183], [5.934, 4.38, 22.814], [0.91, 7.481, 16.859], [4.183, 5.535, 22.386], [7.684, 1.547, 20.8], [0.043, 8.139, 15.174], [0.684, 5.535, 22.382], [9.434, 6.822, 22.758], [8.986, 0.255, 15.942], [4.184, 4.069, 20.997], [2.48, 2.899, 19.2], [9.433, 8.201, 21.289], [10.014, 1.672, 14.996], [4.186, 9.322, 20.993], [9.433, 1.571, 22.753], [4.282, 8.002, 16.792], [2.434, 8.202, 21.288], [2.324, 0.79, 16.027], [0.684, 0.286, 22.381], [7.669, 4.017, 17.694], [4.012, 7.112, 18.481], [1.49, 2.453, 16.776], [5.933, 9.629, 22.819], [0.673, 9.995, 15.996], [9.434, 4.382, 22.812], [2.385, 8.172, 19.123], [7.611, 7.505, 15.594], [7.611, 6.892, 17.577], [4.191, 3.859, 18.509], [5.934, 1.57, 22.752], [7.684, 4.069, 20.995], [5.93, 6.821, 22.76], [2.756, 4.158, 15.525], [3.867, 5.874, 14.719], [4.494, 0.128, 18.957], [6.889, 9.568, 12.946], [9.246, 6.68, 14.768], [1.144, 3.213, 13.616], [0.955, 5.874, 18.714], [9.61, 0.59, 17.97], [3.02, 5.441, 18.011], [1.094, 5.528, 12.468], [9.432, 6.136, 12.478], [10.392, 5.122, 9.712], [6.542, 3.474, 15.688], [2.303, 7.11, 11.435]]}, "run_times": ["melt and quench of 2 cells with the learned potential PET-MAD, 64 runs (158 atoms): 2,185 to 5,118 s each on 4 vCPUs (AMD EPYC, Intel Xeon).", "r²SCAN relaxation, 128 runs (158 atoms): 114 to 1,376 s each on 16 vCPUs (AMD EPYC, Intel Xeon).", "HSE06 single point, 4 runs (158 atoms): 381 to 628 s each on 16 vCPUs (AMD EPYC)."]}